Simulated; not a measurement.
{"formula": "CaFe2O(BO3)2", "space_group": "R32", "property": "effective masses", "method": {"name": "r²SCAN+U without spin–orbit coupling or phonons, as the bare bands' conductivity masses, averaged over each edge's carriers at 300 K", "program": "The DFT code and BoltzTraP2 26.3.1"}, "notes": ["A carrier's mass is the harmonic mean over directions.", "The distance to the next band is the least at one k-point, among the states within 0.1 eV of the edge.", "The masses are averaged over magnetic domains.", "The moments are held in their order, which a real crystal may have lost at 300 K. Another order, even of nearly the same energy, can halve or double a heavy mass.", "Values are capped at 50 mₑ. A heavier mass is only rough, and the interpolation's noise can make it far too light.", "These masses can depend strongly on the U, and with the same U two codes differed by a quarter in one of our tests. Real carriers in such a crystal may hop as small polarons, which are left out.", "The remaining notes are on the crystal's structure and ground state.", "In our tests on oxides, the gap in r²SCAN with a U missed measured ones by 0.5 eV on average, and was about as often too wide as too narrow.", "r²SCAN+U can choose the wrong magnetic order, or give one to a crystal that really has none."], "caution": "Some of these results are doubtful; see the notes after them.", "values": {"electron_mass_mₑ": 50, "electron_masses_by_direction_mₑ": {"in the ab plane": 34, "along c": "over 50"}, "electron_density_of_states_mass_mₑ": 26, "effective_density_of_conduction_states_at_300_K_per_cm3": 3.4e+21, "distance_to_the_next_conduction_band_of_its_spin_eV": 0.0, "hole_mass_mₑ": 7.2, "hole_masses_by_direction_mₑ": {"in the ab plane": 5.4, "along c": 22}, "hole_density_of_states_mass_mₑ": 11, "effective_density_of_valence_states_at_300_K_per_cm3": 9.7e+20, "distance_to_the_next_valence_band_of_its_spin_eV": 0.0}, "structure": {"cell": {"a": 4.927, "c": 24.367}, "sites": [["Ca", "3a", 0, 0, 0], ["Fe", "6c", 0, 0, 0.4271], ["B", "6c", 0, 0, 0.2702], ["O", "3b", 0, 0, 0.5], ["O", "18f", 0.0145, 0.7289, 0.2716]], "relaxed_in": "r²SCAN+U (U = 2.5 eV on Fe)", "starting_structure": "a calculated one from the Alexandria database"}, "ground_state": {"method": "r²SCAN+U", "program": "dft", "energy_above_hull_meV_per_atom": 73, "magnetic_order": "antiferromagnetic"}, "notes_on_the_results": {"notes": ["Electrons: 34.3 mₑ in the ab plane and 430 along c, with a harmonic mean of 49.5. Their density-of-states mass, with all bands and valleys, is 26.4 mₑ. At the edge's own wavevector, the next band of its spin lies 0.02 eV higher. Among the states within 0.1 eV of the edge, that vertical distance falls to zero.", "The magnetic cell is twice as large as the crystal's primitive cell. That folds the bands, so the next band can be the same one, brought from another wavevector."], "on_the_method": {"known_error": "We have no test on magnets or on bands as narrow as its electrons' and holes', whose masses depend strongly on the functional and the U, and whose real carriers often hop as small polarons."}}, "run_times": {"this_property": ["r²SCAN+U single point with band energies, 6 runs (24 atoms, 128 k-points, spin-polarised): from 50 s (bands at 1 k-point) to 2.9 min (bands at 320 k-points) on 16 vCPUs (AMD EPYC), summing to 11 min.", "BoltzTraP2, band interpolation and Boltzmann transport (24 atoms, 18 bands, 424 irreducible k-points): 6 s on 4 vCPUs (AMD EPYC).", "Together these used 3.0 vCPU-hours."]}}